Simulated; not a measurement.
{"formula": "BaMn2P2", "space_group": "I4/mmm", "property": "sound speeds, the Debye temperature, and rough estimates of the thermal conductivity", "method": {"name": "Christoffel's equation for sound, starting from the crystal as relaxed in vdW-DF2", "program": "VASP 6.6.1", "run_in": "vdW-DF2", "by_quantity": ["Debye temperature, longitudinal speed of sound, transverse speed of sound: vdW-DF2, from the elastic constants"], "in_general": "The elastic constants, from strained cells in the ground state's own method, give the speeds and the Debye temperature. Cahill's model gives the conductivity of a glass, and Slack's formula a rough one for the crystal, with no scattering calculated and the anharmonicity guessed from Poisson's ratio. In our test on 51 measured crystals, with r²SCAN's elastic constants, Slack's was typically off by a factor of 2.6, either way. The ground state's own program gives the stresses. Our own scripts fit the elastic constants to them, and apply the published formulas."}, "structure": {"cell": {"a": 4.059, "c": 13.324}, "sites": [["Ba", "2a", 0, 0, 0], ["Mn", "4d", 0, 0.5, 0.25], ["P", "4e", 0, 0, 0.3514]], "relaxed_in": "vdW-DF2", "starting_structure": "a measured one from the Crystallography Open Database"}, "values": {"longitudinal_sound_speed_of_a_polycrystal_in_km/s": 4.35, "shear_sound_speed_of_a_polycrystal_in_km/s": 2.51, "Debye_mean_of_the_sound_speeds_in_km/s": 2.76, "highest_sound_speed_in_any_direction_in_km/s": 4.84, "lowest_sound_speed_in_any_direction_in_km/s": 2.17, "acoustic_impedance_of_a_polycrystal_in_MRayl": 20.4, "Debye_temperature_from_the_elastic_constants_in_K": 294, "least_lattice_thermal_conductivity_at_300_K_by_Cahill's_model_in_W/(m_K)": 0.63, "lattice_thermal_conductivity_at_300_K_by_Slack's_formula_in_W/(m_K)": 7.1}, "notes_on_the_results": {"notes": ["Sound, from the elastic constants by VASP's vdW-DF2: in a polycrystal 4.35 km/s lengthwise and 2.51 in shear, from a bulk modulus of 49.2 GPa, a shear modulus of 29.5 GPa and a density of 4.68 g/cm³. Its acoustic impedance is 20.4 MRayl.", "The three waves' speeds in km/s are 4.84, 2.64 and 2.17 along a; 4.20, 2.17 and 2.17 along c. Over all directions they range from 2.17 to 4.84.", "Debye temperature: 294 K, from a mean speed of 2.76 km/s, which is over the single crystal's directions and weights the slowest waves most.", "Cahill's model gives 0.63 W/(m K) at 300 K for the conductivity that its lattice would have as a glass, which is roughly the least that it could have.", "Slack's formula gives 7.1 W/(m K) at 300 K, for 5 atoms in the primitive cell and a Grüneisen parameter of 1.50, which is only guessed from Poisson's ratio, 0.25. No scattering of phonons was calculated."]}, "run_times": {"this_calculation": ["The learned potential PET-OMat, finite-difference Hessian to precondition DFT's relaxation, 5 runs (5 atoms): 10 to 11 s each on 4 vCPUs (AMD EPYC), summing to 54 s.", "VASP, vdW-DF2 relaxation in a fixed cell for the elastic constants, 5 runs (5 atoms, 17×17×17 k-mesh, spin-polarised): from 12 min (3 steps) to 2.2 h (4 steps) on 16 vCPUs, summing to 5.7 h.", "Together these used 92 vCPU-hours."]}}